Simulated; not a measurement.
{"material": "amorphous Ge₄₃Se₄₀S₁₇", "nominal_atomic_percent": {"Ge": 43.0, "S": 17.0, "Se": 40.0}, "how_its_cells_were_made": "A learned potential (a NEP) cooled 6 melts of about 100 atoms (starting temperature 1200 K) at 0.7 K/ps, under 0.3 GPa, and another, PET-MAD, annealed them. VASP, in r²SCAN+rVV10 without spin, then relaxed each glass's atoms and volume at 0 K. The melts were cooled under a load, which was chosen to bring six trial glasses near their measured densities. So fast a quench leaves more disorder than a real glass has, and the composition may really crystallise or unmix.", "cell": "Number 3 of 6. One cell's values scatter about the glass's.", "atoms_in_the_cell": {"Ge": 43, "S": 17, "Se": 40}, "structure": {"method": "A learned potential's quench, last relaxed in r²SCAN+rVV10 by our DFT code.", "cubic_cell_side_angstrom": 13.807, "positions_angstrom": {"Ge": [[12.76, 13.64, 5.24], [12.63, 2.92, 11.58], [0.69, 5.54, 8.9], [1.06, 13.64, 0.31], [13.42, 5.71, 0.01], [2.38, 8.07, 0.2], [8.4, 10.02, 11.47], [7.23, 13.07, 0.28], [5.38, 13.19, 6.44], [4.15, 3.41, 3.15], [8.38, 5.59, 7.04], [5.14, 6.17, 9.59], [11.31, 6.41, 11.31], [12.09, 8.1, 6.53], [2.03, 8.53, 7.99], [13.36, 7.28, 4.47], [11.78, 4.45, 6.62], [1.54, 11.93, 3.79], [3.7, 5.27, 6.54], [3.61, 10.3, 5.33], [9.71, 8.29, 3.72], [11.89, 1.49, 8.62], [4.85, 1.51, 13.0], [12.31, 0.03, 13.58], [8.69, 6.4, 10.96], [2.14, 6.64, 3.57], [13.09, 9.32, 10.21], [7.85, 13.51, 11.58], [11.66, 11.5, 12.6], [6.67, 6.02, 4.16], [2.26, 12.79, 8.2], [2.41, 2.92, 1.39], [11.48, 11.14, 2.12], [4.95, 0.29, 9.55], [5.29, 6.99, 11.98], [7.6, 10.62, 1.03], [7.05, 1.37, 1.77], [4.21, 7.8, 5.61], [9.94, 12.12, 6.12], [9.51, 2.03, 9.58], [5.18, 9.34, 12.79], [10.16, 0.91, 3.17], [9.69, 3.21, 13.14]], "S": [[2.66, 8.51, 2.34], [1.45, 6.52, 6.87], [1.33, 1.2, 2.17], [11.94, 13.35, 7.32], [11.33, 8.76, 11.41], [6.27, 2.85, 0.27], [10.56, 13.36, 1.39], [9.63, 1.12, 11.85], [6.34, 8.08, 4.91], [9.03, 9.43, 13.53], [11.8, 11.7, 4.61], [5.77, 9.34, 1.16], [10.81, 3.78, 10.53], [5.78, 1.83, 10.97], [1.15, 13.69, 5.17], [4.06, 11.34, 7.34], [11.98, 2.42, 13.7]], "Se": [[0.44, 4.61, 11.85], [12.75, 9.94, 7.93], [0.84, 4.83, 1.92], [0.33, 11.63, 1.77], [0.04, 8.01, 13.66], [9.04, 2.75, 2.17], [11.86, 8.31, 2.74], [6.87, 13.26, 8.48], [3.77, 1.07, 7.61], [9.69, 3.42, 6.86], [2.72, 3.48, 5.07], [12.07, 5.19, 4.44], [1.2, 10.09, 5.22], [2.76, 2.61, 12.84], [9.81, 11.86, 10.88], [11.89, 6.31, 8.17], [7.35, 4.99, 9.37], [3.87, 11.96, 3.56], [8.67, 10.43, 3.18], [6.53, 4.38, 5.85], [3.41, 6.09, 13.15], [9.81, 8.74, 6.05], [11.06, 5.78, 0.0], [8.78, 6.19, 3.06], [7.27, 6.04, 12.87], [6.21, 10.98, 11.46], [4.77, 13.19, 0.17], [4.64, 8.11, 8.22], [8.71, 0.03, 4.77], [1.17, 7.76, 10.27], [12.14, 1.77, 4.06], [13.49, 1.05, 10.47], [5.04, 5.53, 2.49], [3.28, 12.78, 10.51], [2.93, 10.0, 12.76], [13.63, 11.45, 11.08], [8.03, 8.4, 9.81], [3.58, 4.48, 9.04], [5.6, 1.61, 3.66], [13.42, 2.9, 7.34]]}}, "density": {"method": "The volume that VASP's r²SCAN+rVV10 gave after the learned potential's quench.", "known_error": "It was about 4% under the measured density in 32 chalcogenide glasses and films.", "g_per_cm3": 4.31}, "thermal_conductivity": {"method": "Calculated by the harmonic theory of Allen and Feldman, in r²SCAN+rVV10 without spin, by our plane-wave PAW DFT code. That relaxed the cell's atoms again at its volume, to 0.003 eV/Å, and found its force constants by perturbation theory, at 300 eV and Γ. They were interpolated to 4×4×4 wavevectors, with the long-ranged forces of the Born charges. A mode's diffusivity sums its couplings to the others by the heat flux, and we gave that sum's delta function a Gaussian's standard deviation of 0.46 meV, which is four spacings of the lower half of the modes. The modes have Bose–Einstein statistics, and the structure is frozen at every temperature. Anharmonicity, the long free paths of sound waves, any electrons' heat and a film's interfaces are left out.", "known_error": "It usually reads low, and it failed its check on changes. For about 35 chalcogenide glasses and films at room temperature, it gave a median of about 0.75 of the measured value, and 0.6 to 1.15 for eight in ten. Most bulk selenides read about 0.7, as did Ge₂Sb₂Te₅, the best-measured film, while one laboratory's films and two Te-rich glasses mostly read high. It followed the changes among bulk Ge–Ga–Se glasses, but among like tellurides it did worse than assuming none. Other temperatures are unchecked, and many such glasses soften or crystallise below 600 K.", "at_300_k_w_per_m_k": 0.205, "along_x_y_and_z_at_300_k_w_per_m_k": [0.207, 0.203, 0.207], "by_temperature_w_per_m_k": {"100 K": 0.179, "150 K": 0.193, "200 K": 0.2, "250 K": 0.204, "300 K": 0.205, "400 K": 0.208, "500 K": 0.209, "600 K": 0.209}}, "dielectric_response": {"method": "Perturbation theory in r²SCAN+rVV10 by our DFT code, on one shifted k-point, with the ions' part from the harmonic modes at Γ. One soft mode can dominate that part in a cell.", "known_error": "These weren't checked against measurements, and defect levels in a quenched cell's gap can inflate them. In 99 chalcogenide cells the electronic constant was a median 6% above that of a method in VASP, and the static one 9%. In this cell, the program warned that the k-points may be too few for this response.", "electronic_dielectric_constant": 9.0, "static_dielectric_constant": 17.9, "mean_born_charges_e": {"Ge": 2.34, "S": -2.09, "Se": -1.63}}, "run_times": ["r²SCAN+rVV10 relaxation, perturbation theory with a field and Allen–Feldman sums in our DFT code (100 atoms): 751 s on 16 vCPUs (AMD EPYC)."]}